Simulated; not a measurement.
{"formula": "HfFeIrIn", "space_group": "F-43m", "property": "magnetic moments under pressure", "method": {"name": "r²SCAN, from cells of slightly less and more volume with the shape and atoms relaxed, at 0 K", "program": "dft", "known_error": "In our tests of r²SCAN on three strongly magnetic metals, the net moment's fall with pressure was within 12% of the measured one in two of them, but three times too small in YFe₂, and in 29 crystals whose d ln m/d ln V was 1 or more, another meta-GGA found no magnetic order in half, and typically differed by a factor of two in the rest."}, "notes": ["The values leave out spin–orbit coupling.", "The remaining notes are on the crystal's structure and ground state.", "r²SCAN puts the magnetic metals Cr, Fe and Co too low in energy beside many of their compounds, so one that has been made can seem unstable, most of all where that element is among its competing phases.", "r²SCAN can give a metal moments that are too large, or that the real one lacks, and can choose the wrong order."], "caution": "Some of these results are doubtful; see the notes after them.", "structure": {"cell": {"a": 6.421}, "sites": [["Hf", "4a", 0, 0, 0], ["Fe", "4c", 0.25, 0.25, 0.25], ["Ir", "4d", 0.75, 0.75, 0.75], ["In", "4b", 0.5, 0.5, 0.5]], "relaxed_in": "r²SCAN", "starting_structure": "a calculated one from the Open Quantum Materials Database"}, "values": {"log_moment_slope_with_log_volume": 1.23, "hydrostatic_bulk_modulus_GPa": 163}, "ground_state": {"method": "r²SCAN", "program": "dft", "energy_above_hull_meV_per_atom": 135, "magnetic_order": "antiferromagnetic"}, "notes_on_the_results": {"notes": ["With 2% less and more volume (steps of 0.02 in ln V), and the shape and atoms relaxed, in the same magnetic order, the pressure changes by +3.39 and −3.13 GPa, which is a bulk modulus of 163 GPa.", "The integral of the spin density's size, which is 0.76 μB per atom, changes by −2.65% when squeezed and by +2.28% when stretched, so d ln m/d ln V is 1.23.", "Its elastic constants didn't settle whether the structure is mechanically stable, and these results are for it with its symmetry kept."]}, "run_times": {"this_property": ["r²SCAN relaxation in a fixed cell, 7 runs (16 atoms, 392 k-points, spin-polarised, 1 step): 42 to 65 s each on 16 vCPUs (AMD EPYC), summing to 5.6 min."]}}